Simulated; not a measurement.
{"formula": "Ag2PdBr8", "space_group": "C2/m", "property": "relaxed structure and formation energy", "method": {"name": "r²SCAN+rVV10", "program": "dft", "known_error": "On layered crystals in our tests, it missed measured formation enthalpies by 0.08 eV per atom and volumes by 1.9% on average. Its competing phases and elements may have used any of our builds. Put on one zero, their energies agreed within 0.13 meV per atom in nine of ten, but about one magnetic run in fifty ended in another state."}, "notes": ["The hull is built from a list of measured and predicted phases of these elements, in the same method. Most of those were relaxed by a learned potential and then loosely by DFT, which in a few left the potential's cell as it was.", "In our tests the cohesive energies of 22 transition metals missed by 0.4 eV per atom on average, and a compound carries its elements' errors in proportion.", "A label such as Br1 counts that element's sites, in the structure's order.", "The formation energy is relative to fcc Ag, fcc Pd (ferromagnetic in r²SCAN+rVV10, unlike the real metal; the moments lower that metal by about 10 meV per Pd atom) and solid Br₂.", "Our list of phases has no other structure of this formula, so none was compared."], "caution": "Some of these results are doubtful; see the notes after them.", "structure": {"cell": {"a": 10.761, "b": 10.017, "c": 6.828, "beta": 113.5}, "sites": [["Ag", "4i", 0.1464, 0, 0.5675], ["Pd", "2a", 0, 0, 0], ["Br", "4i", 0.2404, 0, 0.2729], ["Br", "4i", 0.4086, 0, 0.8245], ["Br", "8j", 0.0653, 0.1764, 0.8028]], "relaxed_in": "r²SCAN+rVV10", "before_relaxation": {"source": "a calculated one from the Alexandria database", "space_group": "C2/m", "cell": {"a": 12.285, "b": 11.17, "c": 7.031, "beta": 118.92}, "sites": [["Ag", "4i", 0.1415, 0, 0.6131], ["Pd", "2a", 0, 0, 0], ["Br", "4i", 0.2181, 0, 0.3245], ["Br", "4i", 0.3998, 0, 0.8333], ["Br", "8j", 0.0676, 0.1589, 0.8273]]}}, "values": {"formation_energy_eV_per_atom": -0.226, "energy_above_hull_meV_per_atom": 82, "cohesive_energy_eV_per_atom": 2.28, "band_gap_eV": 0.53, "gap_is_direct": false, "least_direct_gap_eV": 0.69, "density_g_per_cm3": 4.73, "volume_Å3_per_atom": 30.68, "magnetic_order": "none", "dimensions_of_bonding": 2, "is_polar": false, "nearest_neighbours_Å": {"Br–Br": 2.42, "Pd–Br": 2.49, "Ag–Br": 2.59}, "neighbours": {"Ag": "6 Br (4 at 2.59 to 2.75 and 2 at 3.18 Å) and 1 Ag at 2.91 Å [AgBr₆ trigonal prism]", "Pd": "6 Br (4 at 2.49 and 2 at 2.51 Å) [PdBr₆ octahedron]", "Br1": "1 Pd at 2.51 Å and 1 Ag at 2.59 Å (Pd–Br–Ag 88°)", "Br2": "1 Br at 2.42 Å and 1 Ag at 2.66 Å (Br–Br–Ag 152°)", "Br3": "1 Pd at 2.49 Å and 2 Ag at 2.75 and 3.18 Å"}, "shortest_distances_of_other_pairs_Å": {"Ag–Pd": 3.55}, "lowest_mixture_of_other_formulas": [{"formula": "Ag2PdBr6", "space_group": "R-3", "share_of_atoms": 0.818, "formation_energy_eV_per_atom": -0.377, "structure_is_from": "our own calculations"}, {"formula": "Br2", "share_of_atoms": 0.182}], "energy_above_that_mixture_meV_per_atom": 82}, "notes_on_the_results": {"notes": ["DFT reaches this structure both by itself and after a learned potential has taken the relaxation's first steps. No distortion of lower symmetry was looked for, except any that an order of spins or orbitals brings, so the crystal may be unstable against one.", "With a gap as narrow as this crystal's, r²SCAN+rVV10 can put the wrong valley lowest, as it does in Ge.", "The crystal's relaxation moved far from the starting structure.", "Through its 6 Br, Ag shares faces with 1 Ag and 1 Pd, and an edge with 1 Pd. Through its 6 Br, Pd shares faces with 2 Ag, and edges with 2 Ag.", "The strongest bonds, judged by their lengths, form layers, and the shortest contact between those is Br–Br at 3.68 Å.", "No lower state came from starting with parallel or opposed spins.", "The band gap is indirect, from a point near k = (0.05, 0, 0.27) to a point near k = (0.86, 0.02, −0.18). The least direct gap lies at the zone-boundary point k = (0.5, 0.5, 0). Here k is in the reciprocal axes of the conventional cell.", "In our tests on compounds of Rh, Ir, Pd, Pt or Au with oxygen or a halogen, so narrow a gap in r²SCAN+rVV10 was typically 45 to 65% narrower than HSE06's, which may itself be too wide."]}, "run_times": {"relaxation_and_ground_state": ["The learned potential PET-MAD, first guess at the structure, which DFT may not use (11 atoms): 16 s on 4 vCPUs (AMD EPYC).", "r²SCAN+rVV10 single point, 4 runs (11 atoms): from 15 s (36 k-points, light settings) to 32 s (36 k-points, spin-polarised, light settings) on 4 vCPUs (Intel Xeon), summing to 1.8 min.", "r²SCAN+rVV10 single point, 2 runs (11 atoms, 144 k-points): 5 to 8 s each on 16 vCPUs.", "r²SCAN+rVV10 relaxation, 5 runs (11 atoms): from 5 s (60 k-points, 2 steps) to 13 s (120 k-points, 2 steps) on 16 vCPUs, summing to 54 s.", "r²SCAN+rVV10 single point with band energies, 3 runs (11 atoms, 75 k-points): from 4 s (bands at 15 k-points) to 21 s (bands at 116 k-points) on 16 vCPUs, summing to 38 s.", "Together these used 36 vCPU-minutes."]}}